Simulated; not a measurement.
{"material": "amorphous SiO₂/largely crystalline HfO₂ with an oxide layer of 75% Eu and 25% Rb", "family": "dipole layers between amorphous silica and largely crystalline hafnia", "design": {"dopant": "Rb", "codopant": "Eu", "share": 75}, "added_cations_1e14_per_cm2": {"Eu": 5.44, "Rb": 1.81}, "method": "Learned potentials made this structure. NEP89 quenched the two films, and PET-MAD relaxed them, and then, with every mass set to 25 u, melted the middle of the stack at 5000 K, held it at 3200 K for 4.5 ps, cooled it to 1400 K in 9 ps and then to 100 K, and relaxed it. r²SCAN in VASP at 420 eV (PAW, Γ point, dipole correction) then relaxed it for up to 12 steps, towards 0.12 eV/Å. Atoms tagged 0 stayed where the potentials put them, and those tagged 2 moved as one body. A threshold shift is the vacuum step of a blank, which is the same stack with a layer of HfO₂, less this stack's. The learned potential is poor for open 4f shells, so it melted Y in place of Eu, and only the DFT relaxation tells the two apart. There Eu is trivalent, with its 4f electrons held in the core, so their levels are left out of the gap. Our DFT code has no PAW file of Eu, Gd or Yb with 4f in the core, so VASP calculated these cells. The undoped ones are our DFT code's.", "check_against_measurements": "This method missed its check: for six elements, differences between mean shifts were 0.32 V off, where 0.25 was allowed and predicting no change gives 0.44. That supports a large change's direction, and not its size. The other quantities are unchecked. No measured shift was compared for Eu. No measured shift was compared for Rb.", "limits": "There is no silicon channel, gate metal or fixed charge, and the layer was put at the interface by hand. The potentials have no explicit long-range electrostatics. PET-MAD's energies favour large dipoles more than r²SCAN's do, so it probably exaggerates differences between layers. The slab's free faces can set its gap. The melt's height is fixed by an assumed volume for each oxide, which the added thickness mostly repeats.", "note": "This is one small glass. Its step scatters from glass to glass by 0.6 to 1.2 V, depending on the layer, so only the mean of many is a prediction. A state's shares are of its weight inside VASP's PAW spheres, and another division would give other shares.", "zero_of_the_shifts": "The blank only adds HfO₂ to HfO₂, which should shift nothing, yet its vacuum step lies 0.26 ± 0.05 V from that of the stack with no layer, for an unknown cause. So the zero of these shifts is unsure by about that much, and those from the blank were mostly more negative than the measured ones.", "threshold_shift_of_all_cells_V": {"mean": -0.809, "standard_error": 0.083, "cells": 127, "mean_from_the_stack_with_no_layer": -0.547}, "r2SCAN": {"vacuum_step_hafnia_less_silica_eV": -1.177, "slab_gap_eV": 3.877, "highest_filled_state_shares": {"O": 0.79, "Si": 0.0, "Hf": 0.0, "Eu": 0.21, "Rb": 0.0}, "lowest_empty_state_shares": {"O": 0.15, "Si": 0.0, "Hf": 0.85, "Eu": 0.0, "Rb": 0.0}, "threshold_shift_V": -0.678, "largest_force_left_eV_per_angstrom": 0.091, "dopants": {"Eu": {"effective_coordination_number": 5.28, "oxygen_bond_angstrom": 2.289, "share_of_its_oxygens_on_Si": 0.48, "share_of_its_oxygens_on_Hf": 0.43}, "Rb": {"effective_coordination_number": 6.16, "oxygen_bond_angstrom": 3.014, "share_of_its_oxygens_on_Si": 0.46, "share_of_its_oxygens_on_Hf": 0.46}}, "Si_O_Si_bridges": 43, "oxygens_on_one_Si": 10, "O_O_bonds": 0}, "structure_from_the_learned_potentials": {"cell_angstrom": [10.5, 10.5, 29.0], "elements": "O O O O O O O O O O Si O O Si O Si O Si Si Si O O Si O Si Si O O O O O O O O O Si Si Si Si O O O O Si Si Si Si O O O O O O Si O Si Si Si O Si Si O O O Si O O O O O O O Hf O O Hf O O O Hf Hf O Hf O Hf Hf Hf Hf O Hf O O Hf O O O Hf Hf Hf O O O O O O O O O O O O Hf Hf O Hf Hf O O O Hf O O Hf O O O O O Hf O O O O O O Hf O O Hf O O O O Hf O Eu O O Eu Eu O O O Eu Eu O Eu O O Rb O Rb", "tags": "000000101001100110010111001110000001011111110011010100101011101010111111111211222211112211212122112222211112221211221211111121212122122122112222111111111111111111", "positions_angstrom": [[5.554, 1.892, 6.072], [6.562, 4.452, 5.563], [10.26, 9.547, 7.509], [0.335, 1.472, 8.628], [4.855, 10.169, 7.436], [3.696, 0.195, 5.095], [9.682, 3.412, 11.67], [0.95, 10.071, 5.182], [1.396, 8.945, 12.176], [6.982, 8.707, 7.537], [5.445, 3.518, 6.366], [0.434, 7.68, 9.888], [4.448, 3.71, 10.817], [2.313, 3.588, 5.999], [0.058, 5.784, 7.774], [3.51, 7.195, 9.401], [0.438, 5.439, 12.779], [0.138, 5.9, 6.16], [1.889, 1.726, 8.231], [1.422, 8.77, 10.553], [4.656, 7.613, 8.341], [2.309, 6.36, 8.699], [1.165, 5.78, 14.22], [7.944, 3.758, 9.593], [2.177, 0.62, 5.555], [10.296, 10.442, 8.837], [7.118, 3.569, 12.231], [3.231, 2.067, 12.278], [8.049, 1.535, 11.01], [8.821, 9.131, 5.478], [3.919, 3.954, 5.908], [5.776, 3.847, 7.956], [0.394, 7.495, 5.81], [2.238, 0.575, 7.164], [6.264, 9.827, 5.296], [5.88, 9.73, 11.485], [7.304, 8.705, 5.923], [3.041, 2.821, 10.887], [0.736, 6.268, 9.129], [0.997, 10.138, 9.888], [8.959, 10.146, 9.662], [6.199, 5.546, 9.972], [2.94, 8.549, 10.083], [0.385, 4.474, 11.493], [7.601, 5.665, 6.006], [6.919, 4.729, 8.76], [8.6, 0.059, 11.198], [4.962, 8.714, 12.364], [7.612, 5.646, 7.628], [3.892, 6.304, 10.66], [9.173, 5.46, 5.559], [10.016, 8.865, 14.218], [2.057, 3.175, 7.547], [10.387, 9.056, 5.966], [9.838, 0.064, 12.258], [5.102, 0.3, 5.952], [5.029, 5.256, 11.078], [5.566, 8.991, 8.302], [0.048, 5.267, 10.153], [0.393, 9.777, 13.218], [8.158, 3.139, 11.107], [7.103, 7.134, 5.469], [5.178, 5.389, 12.669], [1.957, 2.213, 5.133], [10.196, 8.037, 15.619], [1.336, 4.87, 5.649], [5.727, 9.499, 9.845], [8.783, 8.166, 16.418], [1.798, 3.807, 11.122], [7.489, 9.534, 11.763], [2.824, 1.872, 9.574], [5.464, 0.683, 12.108], [4.855, 2.689, 18.754], [9.935, 1.489, 18.21], [8.573, 9.528, 19.566], [1.371, 7.123, 22.372], [6.304, 4.015, 18.189], [8.327, 4.284, 19.827], [8.37, 5.757, 23.848], [10.121, 4.458, 23.477], [4.873, 1.874, 22.375], [4.873, 5.754, 23.844], [10.116, 5.427, 19.758], [1.378, 4.32, 19.968], [1.214, 2.784, 18.426], [8.277, 7.897, 18.373], [6.619, 9.707, 23.474], [6.623, 4.461, 23.475], [8.097, 3.441, 16.419], [6.647, 0.054, 19.721], [6.619, 8.234, 22.082], [4.874, 1.482, 20.319], [1.37, 1.872, 22.376], [3.167, 3.787, 18.118], [1.369, 8.563, 23.897], [8.368, 0.505, 23.852], [4.902, 7.79, 18.098], [10.082, 0.356, 19.83], [10.118, 9.708, 23.475], [3.122, 2.984, 22.091], [10.121, 2.984, 22.089], [8.368, 8.564, 23.894], [4.874, 3.314, 23.902], [10.168, 6.938, 18.363], [6.549, 9.08, 18.123], [3.258, 9.094, 17.977], [4.799, 4.199, 20.168], [4.867, 0.505, 23.847], [10.121, 8.234, 22.085], [3.12, 8.235, 22.085], [1.246, 9.577, 19.52], [8.37, 7.122, 22.37], [3.104, 5.34, 19.78], [10.166, 4.04, 18.189], [4.87, 7.122, 22.37], [3.122, 4.458, 23.477], [1.379, 1.578, 20.13], [1.371, 5.753, 23.846], [0.896, 8.698, 16.55], [6.574, 5.357, 19.827], [1.45, 6.852, 20.235], [3.538, 1.176, 18.148], [1.525, 7.895, 18.4], [3.851, 9.27, 14.891], [8.371, 3.315, 23.902], [4.895, 9.48, 19.955], [10.118, 5.705, 21.89], [3.894, 1.492, 14.852], [8.371, 1.872, 22.377], [1.383, 0.19, 14.078], [1.37, 3.312, 23.905], [3.113, 0.456, 21.891], [6.582, 1.465, 18.283], [3.121, 5.707, 21.891], [10.116, 0.456, 21.892], [3.224, 0.003, 19.724], [4.87, 8.562, 23.898], [6.618, 0.456, 21.891], [8.334, 2.882, 18.268], [8.323, 6.815, 20.23], [1.368, 0.504, 23.849], [6.622, 5.706, 21.887], [6.623, 2.985, 22.088], [3.119, 9.71, 23.475], [2.429, 6.727, 14.04], [3.137, 3.34, 15.756], [6.848, 6.482, 18.134], [5.159, 4.021, 15.119], [6.603, 5.039, 16.262], [3.539, 0.021, 13.131], [4.924, 6.767, 19.997], [8.342, 1.515, 20.272], [0.032, 6.509, 15.188], [4.415, 7.292, 14.09], [5.246, 2.989, 13.07], [1.575, 2.03, 16.621], [2.582, 0.007, 16.157], [5.214, 7.017, 16.229], [1.556, 4.369, 14.864], [9.998, 2.562, 14.582], [3.046, 6.564, 18.162], [6.642, 10.381, 15.656]]}, "structure_after_r2SCAN": {"cell_angstrom": [10.5, 10.5, 29.0], "elements": "O O O O O O O O O O Si O O Si O Si O Si Si Si O O Si O Si Si O O O O O O O O O Si Si Si Si O O O O Si Si Si Si O O O O O O Si O Si Si Si O Si Si O O O Si O O O O O O O Hf O O Hf O O O Hf Hf O Hf O Hf Hf Hf Hf O Hf O O Hf O O O Hf Hf Hf O O O O O O O O O O O O Hf Hf O Hf Hf O O O Hf O O Hf O O O O O Hf O O O O O O Hf O O Hf O O O O Hf O Eu O O Eu Eu O O O Eu Eu O Eu O O Rb O Rb", "tags": "000000101001100110010111001110000001011111110011010100101011101010111111111211222211112211212122112222211112221211221211111121212122122122112222111111111111111111", "positions_angstrom": [[5.554, 1.892, 6.072], [6.562, 4.452, 5.563], [10.26, 9.547, 7.509], [0.335, 1.472, 8.628], [4.855, 10.169, 7.436], [3.696, 0.195, 5.095], [9.813, 3.111, 11.423], [0.95, 10.071, 5.182], [1.328, 8.701, 12.116], [6.982, 8.707, 7.537], [5.445, 3.518, 6.366], [0.418, 7.588, 9.833], [4.527, 3.547, 10.699], [2.313, 3.588, 5.999], [0.058, 5.784, 7.774], [3.54, 7.127, 9.4], [0.378, 5.184, 12.663], [0.138, 5.9, 6.16], [1.889, 1.726, 8.231], [1.4, 8.671, 10.497], [4.656, 7.613, 8.341], [2.349, 6.316, 8.657], [1.165, 5.39, 14.081], [7.92, 3.672, 9.556], [2.177, 0.62, 5.555], [10.296, 10.442, 8.837], [7.311, 3.509, 12.236], [3.344, 1.825, 12.178], [7.986, 1.384, 11.066], [8.821, 9.131, 5.478], [3.919, 3.954, 5.908], [5.776, 3.847, 7.956], [0.394, 7.495, 5.81], [2.238, 0.575, 7.164], [6.264, 9.827, 5.296], [5.952, 9.468, 11.474], [7.304, 8.705, 5.923], [3.131, 2.659, 10.84], [0.789, 6.192, 9.1], [0.995, 10.072, 9.882], [8.972, 10.108, 9.656], [6.226, 5.515, 9.991], [2.942, 8.461, 10.106], [0.453, 4.247, 11.371], [7.601, 5.665, 6.006], [6.919, 4.729, 8.76], [8.598, -0.085, 11.206], [5.058, 8.395, 12.277], [7.612, 5.646, 7.628], [3.895, 6.164, 10.625], [9.173, 5.46, 5.559], [9.992, 8.416, 14.159], [2.057, 3.175, 7.547], [10.387, 9.056, 5.966], [9.8, -0.155, 12.318], [5.102, 0.3, 5.952], [5.032, 5.104, 11.029], [5.566, 8.991, 8.302], [0.183, 5.106, 10.072], [0.327, 9.428, 13.208], [8.222, 2.999, 11.034], [7.103, 7.134, 5.469], [5.195, 5.126, 12.612], [1.957, 2.213, 5.133], [10.165, 7.495, 15.514], [1.336, 4.87, 5.649], [5.756, 9.457, 9.838], [8.754, 7.532, 16.31], [1.914, 3.652, 11.124], [7.56, 9.287, 11.708], [2.874, 1.756, 9.518], [5.568, 0.392, 12.17], [4.922, 1.858, 18.575], [10.033, 0.657, 18.04], [8.643, 8.67, 19.414], [1.434, 6.161, 22.159], [6.345, 3.204, 17.963], [8.37, 3.417, 19.603], [8.433, 4.796, 23.635], [10.184, 3.496, 23.264], [4.936, 0.912, 22.162], [4.936, 4.793, 23.631], [10.17, 4.582, 19.545], [1.437, 3.467, 19.784], [1.28, 1.966, 18.305], [8.318, 7.084, 18.236], [6.682, 8.745, 23.261], [6.686, 3.5, 23.262], [8.179, 2.605, 16.238], [6.7, -0.784, 19.522], [6.682, 7.273, 21.869], [4.959, 0.578, 20.102], [1.433, 0.911, 22.163], [3.256, 3.013, 18.008], [1.432, 7.601, 23.684], [8.431, -0.457, 23.638], [4.939, 7.039, 18.015], [10.147, -0.515, 19.638], [10.181, 8.747, 23.262], [3.184, 2.022, 21.878], [10.184, 2.023, 21.876], [8.43, 7.602, 23.681], [4.937, 2.353, 23.688], [10.202, 6.118, 18.163], [6.62, 8.283, 17.99], [3.267, 8.295, 17.847], [4.885, 3.305, 19.993], [4.93, -0.457, 23.634], [10.184, 7.272, 21.872], [3.183, 7.274, 21.872], [1.276, 8.699, 19.374], [8.433, 6.161, 22.157], [3.176, 4.485, 19.572], [10.226, 3.214, 18.016], [4.932, 6.161, 22.157], [3.185, 3.496, 23.264], [1.427, 0.681, 19.98], [1.434, 4.792, 23.632], [0.872, 8.063, 16.477], [6.626, 4.48, 19.618], [1.495, 5.966, 20.02], [3.449, 0.431, 18.056], [1.56, 7.064, 18.215], [3.907, 8.852, 14.779], [8.434, 2.354, 23.688], [4.936, 8.602, 19.726], [10.181, 4.744, 21.676], [3.909, 1.015, 14.788], [8.434, 0.91, 22.164], [1.334, -0.203, 14.085], [1.433, 2.35, 23.691], [3.176, -0.505, 21.677], [6.644, 0.646, 18.094], [3.184, 4.746, 21.678], [10.179, -0.506, 21.678], [3.25, -0.863, 19.554], [4.933, 7.601, 23.685], [6.681, -0.505, 21.678], [8.412, 2.027, 18.074], [8.394, 5.917, 20.037], [1.43, -0.458, 23.636], [6.685, 4.745, 21.674], [6.686, 2.023, 21.874], [3.182, 8.748, 23.262], [2.357, 6.436, 13.979], [3.164, 2.887, 15.63], [6.863, 5.702, 17.994], [5.25, 3.521, 14.972], [6.818, 4.381, 16.067], [3.521, -0.32, 13.034], [4.958, 5.871, 19.852], [8.402, 0.632, 20.066], [-0.022, 5.969, 15.076], [4.448, 6.849, 14.019], [5.419, 2.626, 12.939], [1.586, 1.503, 16.436], [2.538, -0.594, 16.089], [5.249, 6.45, 16.122], [1.626, 3.946, 14.582], [10.102, 2.144, 14.343], [3.1, 5.757, 17.982], [6.693, 9.703, 15.447]]}, "run_times": ["melt and quench of 2 cells with the learned potential PET-MAD, 64 runs (162 atoms): 2,958 to 5,435 s each on 4 vCPUs (AMD EPYC, Intel Xeon).", "r²SCAN relaxation in VASP, 127 runs (162 atoms): 1,085 to 6,194 s each on 16 vCPUs (AMD EPYC, Intel Xeon).", "HSE06 single point in VASP, 4 runs (162 atoms): 1,265 to 1,934 s each on 16 vCPUs (AMD EPYC, Intel Xeon)."]}